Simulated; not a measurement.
{"formula": "BiAs", "space_group": "R3m", "property": "Bader charges", "method": {"name": "r²SCAN+rVV10, with Bader's analysis of the density", "program": "our DFT code", "known_error": "In our tests on over 100 crystals, our DFT code's and VASP's mean charges of an element differed by 0.01 e in the median, and by about 0.3 e at most, in perchlorates, where our DFT code's match a calculation with all the electrons."}, "notes": ["A Bader charge is not an oxidation state: in a salt it's usually smaller, and in an alloy it also counts how the atoms share the space.", "Our own script averages the atoms' charges, and gives any maximum of the density on a bond between two like atoms of a non-metal or metalloid to those atoms.", "Electrons between the atoms, as in an electride, count as an atom's unless the density has a maximum there.", "The values leave out spin–orbit coupling."], "caution": "The crystal's structure or ground state is in some doubt; see the notes after the results.", "values": {"mean_charges_e": {"Bi": 0.62, "As": -0.62}, "mean_basin_volumes_Å3": {"Bi": 27.9, "As": 27.8}}, "structure": {"cell": {"a": 4.183, "c": 11.031}, "sites": [["Bi", "3a", 0, 0, 0], ["As", "3a", 0, 0, 0.4645]], "relaxed_in": "r²SCAN+rVV10", "starting_structure": "a calculated one, made by putting other elements into a structure from the Materials Project or the Crystallography Open Database and relaxing it with the learned potential PET-OMat"}, "ground_state": {"method": "r²SCAN+rVV10", "program": "our DFT code", "energy_above_hull_meV_per_atom": 0, "magnetic_order": "none"}, "notes_on_the_results": {"notes": ["The remaining notes are on the crystal's structure and ground state.", "The ground state's bands, in r²SCAN+rVV10, touch or overlap only slightly, and that functional can close a real gap."]}, "run_times": {"this_property": ["Our DFT code, r²SCAN+rVV10 single point with Bader charges (2 atoms, 9×9×9 k-mesh): 8 s on 4 vCPUs (AMD EPYC)."]}}